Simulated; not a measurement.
{"formula": "La6OsO12", "space_group": "R-3", "property": "relaxed structure and formation energy", "method": {"name": "r²SCAN", "program": "dft", "known_error": "On oxides and halides in our tests, it missed measured formation enthalpies by 0.07 eV per atom and volumes by 1% on average. Its competing phases and elements may have used any of our builds. Put on one zero, their energies agreed within 0.13 meV per atom in nine of ten, but about one magnetic run in fifty ended in another state."}, "notes": ["A learned potential took the relaxation's first steps, and DFT finished it. No distortion of lower symmetry was looked for, except any that an order of spins or orbitals brings, so the crystal may be unstable against one.", "The values with spin–orbit coupling rest on a further run, with no atom moved and the spins started along c. All the others leave it out.", "The hull is built from a list of measured and predicted phases of these elements, in the same method. Most of those were relaxed by a learned potential and then loosely by DFT, which in a few left the potential's cell as it was.", "In our tests the cohesive energies of 22 transition metals missed by 0.4 eV per atom on average, and a compound carries its elements' errors in proportion.", "A label such as O1 counts that element's sites, in the structure's order.", "The formation energy is relative to double hcp La, hcp Os and O₂ molecules.", "Our list of phases has no other structure of this formula, so none was compared.", "The magnetic orders were compared without spin–orbit coupling, which is strong on Os, and can change which is lowest.", "r²SCAN can choose the wrong magnetic order, or give one to a crystal that really has none."], "caution": "Some of these results are doubtful; see the notes after them.", "structure": {"cell": {"a": 10.306, "c": 9.927}, "sites": [["La", "18f", 0.0478, 0.2557, 0.649], ["Os", "3a", 0, 0, 0], ["O", "18f", 0.0374, 0.2279, 0.4048], ["O", "18f", 0.0411, 0.1761, 0.8944]], "relaxed_in": "r²SCAN", "before_relaxation": {"source": "a calculated one from the Open Quantum Materials Database", "space_group": "R-3", "cell": {"a": 10.257, "c": 9.878}, "sites": [["La", "18f", 0.0478, 0.2558, 0.6491], ["Os", "3a", 0, 0, 0], ["O", "18f", 0.0379, 0.227, 0.4043], ["O", "18f", 0.0408, 0.1782, 0.893]]}}, "values": {"formation_energy_eV_per_atom": -3.207, "energy_above_hull_meV_per_atom": 3, "cohesive_energy_eV_per_atom": 6.67, "band_gap_eV": 0.32, "gap_is_direct": false, "least_direct_gap_eV": 0.35, "density_g_per_cm3": 6.63, "volume_Å3_per_atom": 16.02, "magnetic_order": "ferromagnetic", "kind_of_order_is_decided_in_this_method": false, "net_moment_μB_per_formula_unit": 2.0, "formation_energy_with_spin_orbit_eV_per_atom": -3.21, "band_gap_with_spin_orbit_eV": 0.34, "dimensions_of_bonding": 3, "is_polar": false, "nearest_neighbours_Å": {"Os–O": 1.95, "La–O": 2.33}, "neighbours": {"La": "7 O at 2.33 to 2.76 Å", "Os": "6 O at 1.95 Å [OsO₆ octahedron, angles 86 to 94°]", "O1": "4 La at 2.33 to 2.44 Å", "O2": "1 Os at 1.95 Å and 3 La (1 at 2.56, 1 at 2.63 and 1 at 2.76 Å)"}, "shortest_distances_of_other_pairs_Å": {"La–Os": 3.76, "La–La": 3.78}, "lowest_mixture_of_other_formulas": [{"formula": "La2O3", "space_group": "P-3m1", "share_of_atoms": 0.395, "formation_energy_eV_per_atom": -3.683, "structure_is_from": "the Materials Project"}, {"formula": "La3OsO8", "space_group": "P-1", "share_of_atoms": 0.316, "formation_energy_eV_per_atom": -2.82, "structure_is_by_analogy": true}, {"formula": "La3OsO7", "space_group": "Cmcm", "share_of_atoms": 0.289, "formation_energy_eV_per_atom": -2.988, "structure_is_from": "the Materials Project"}], "energy_above_that_mixture_meV_per_atom": 3}, "notes_on_the_results": {"notes": ["Through its 7 O, La shares edges with 8 La and 1 Os, and corners with 2 La and 1 Os. Through its 6 O, Os shares edges with 6 La, and corners with 6 La.", "The relaxed crystal is itself among the listed phases, one from OQMD.", "The magnetic order is undecided, since the lowest states are too close to rank with confidence.", "A distortion to a lower symmetry strains the crystal by up to 0.5% and shifts atoms by up to 0.05 Å, which is averaged out in the structure that is given. Before that averaging, Os has 6 O (2 at 1.92, 2 at 1.93 and 2 at 2.00 Å).", "The band gap is indirect, from a point near k = (0.55, 0.04, 0.23) to the zone-boundary point k = (0, 1, 0.5). Both edges of the gap belong to the majority spin. The least direct gap within one spin lies at the zone-boundary point k = (0.5, 0, 0.5). Here k is in the reciprocal axes of the conventional cell.", "Spin–orbit coupling changes the gap by at most a third, and on average narrows the direct gaps by under a third of the least one, so the bands are taken not to be inverted by it.", "Without a U, the gap in r²SCAN of a compound with moments on an open d shell can be several times too narrow."]}, "run_times": {"relaxation_and_ground_state": ["The learned potential PET-MAD, first guess at the structure, which DFT may not use (19 atoms): 12 s on 4 vCPUs (Intel Xeon).", "r²SCAN single point, 3 runs (19 atoms): from 14 s (81 k-points, light settings) to 26 s (54 k-points, spin-polarised) on 4 vCPUs, summing to 55 s.", "r²SCAN single point, 21 runs (spin-polarised): from 7 s (19 atoms, 81 k-points, light settings) to 40 s (38 atoms, 64 k-points, light settings) on 16 vCPUs, summing to 5.3 min.", "r²SCAN relaxation, 3 runs (spin-polarised): from 20 s (19 atoms, 162 k-points, 5 steps) to 2.2 min (38 atoms, 36 k-points, 8 steps) on 16 vCPUs (AMD EPYC), summing to 3.2 min.", "r²SCAN single point with band energies, 3 runs (19 atoms, spin-polarised): from 14 s (48 k-points, bands at 15 k-points) to 74 s (144 k-points, bands at 245 k-points) on 16 vCPUs, summing to 1.9 min.", "r²SCAN+SOC single point with band energies, 2 runs (19 atoms, 48 k-points): 45 s (bands at 15 k-points) and 50 s (with a search for the band edges over many further k-points) on 16 vCPUs (AMD EPYC).", "Together these used 3.3 vCPU-hours."]}}